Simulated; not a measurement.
{"formula": "Ir3In2S2", "space_group": "R-3m", "property": "electric field gradients and quadrupole couplings", "method": {"name": "r²SCAN", "program": "dft", "known_error": "These runs use's own PAW data, which differ from the ground state's."}, "notes": ["The gradients are for atoms at rest. Vzz is the tensor's principal value of largest size. A coupling is the size of eQVzz/h, for the isotope's tabulated quadrupole moment Q (Stone, IAEA, INDC(NDS)-0833, 2021). A site's number counts its element's sites in the structure's order.", "Spin–orbit coupling is left out, which can move the gradients at and beside Ir and In. In our tests it moved some heavy elements' by next to nothing, and Bi's in Bi₂Se₃ by over half."], "caution": "Some of these results are doubtful; see the notes after them.", "values": {"sites": {"Ir": {"Vzz_1e21_V_per_m2": -4.5, "asymmetry": 0.36, "Vzz_axis": "at 27° to its shortest bond (to S)", "isotope": "191Ir", "quadrupole_coupling_size_MHz": 88.7, "highest_NQR_line_MHz": 45.3}, "In1": {"Vzz_1e21_V_per_m2": -25.1, "asymmetry": 0.0, "isotope": "115In", "quadrupole_coupling_size_MHz": 468, "highest_NQR_line_MHz": 78.0}, "In2": {"Vzz_1e21_V_per_m2": 25.6, "asymmetry": 0.0, "isotope": "115In", "quadrupole_coupling_size_MHz": 477, "highest_NQR_line_MHz": 79.5}, "S": {"Vzz_1e21_V_per_m2": -2.97, "asymmetry": 0.0, "isotope": "33S", "quadrupole_coupling_size_MHz": 4.99, "highest_NQR_line_MHz": 2.49}}}, "structure": {"cell": {"a": 5.668, "c": 13.621}, "sites": [["Ir", "9d", 0.5, 0, 0.5], ["In", "3a", 0, 0, 0], ["In", "3b", 0, 0, 0.5], ["S", "6c", 0, 0, 0.2859]], "relaxed_in": "r²SCAN", "starting_structure": "a calculated one from the Alexandria database"}, "ground_state": {"method": "r²SCAN", "program": "dft", "energy_above_hull_meV_per_atom": 3, "magnetic_order": "none"}, "notes_on_the_results": {"notes": ["By Löwdin's projections in the DFT code, Ir's d orbitals hold 8.08 electrons, and dxy + dx²−y² − (dxz + dyz)/2 − dz² is +0.17, with z along the axis of Vzz. These counts move charge from anions to cations, so they compare only between sites with like neighbours, and to about 0.03 electron. A positive imbalance makes Vzz more positive, but uneven p orbitals, which aren't counted, often outweigh it.", "The gradient at Ir is less sure than the known error says.", "At In1, In2 and S, a coarser mesh of k-points may change the gradient by up to a quarter, or by 0.04 × 10²¹ V/m² where it is small."]}, "run_times": {"this_property": ["r²SCAN single point with electric field gradients (7 atoms, 15×15×15 k-mesh): 1.7 min on 4 vCPUs (Intel Xeon).", "r²SCAN single point with electric field gradients on a coarser k-mesh as a check (7 atoms, 12×12×12 k-mesh): 65 s on 4 vCPUs (Intel Xeon).", "r²SCAN single point (7 atoms, 9×9×9 k-mesh): 17 s on 4 vCPUs (AMD EPYC).", "Together these used 12 vCPU-minutes."]}}